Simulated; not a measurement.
{"formula": "Ag2AuZn5", "space_group": "I4/mmm", "property": "electric field gradients and quadrupole couplings", "method": {"name": "r²SCAN", "program": "dft", "known_error": "In our tests on 74 crystals, 83 quadrupole couplings of various elements lay typically 10% from the measured ones, and within 25% four times in five, though small ones can be far off."}, "notes": ["Spin–orbit coupling is left out, which can move the gradients at and beside Au. In our tests it moved some heavy elements' by next to nothing, and Bi's in Bi₂Se₃ by over half."], "caution": "Some of these results are doubtful; see the notes after them.", "values": {"sites": null}, "structure": {"cell": {"a": 4.088, "c": 14.54}, "sites": [["Ag", "4e", 0, 0, 0.2519], ["Au", "2a", 0, 0, 0], ["Zn", "2b", 0, 0, 0.5], ["Zn", "8g", 0, 0.5, 0.1215]], "relaxed_in": "r²SCAN", "starting_structure": "a calculated one from the Alexandria database"}, "ground_state": {"method": "r²SCAN", "program": "dft", "energy_above_hull_meV_per_atom": 28, "magnetic_order": "none"}, "notes_on_the_results": {"notes": ["The gradients are for atoms at rest. Vzz is the tensor's principal value of largest size, in 10²¹ V/m², and η its asymmetry. C_Q is the size of eQVzz/h, for ¹⁹⁷Au, which has spin 3/2 and Q = +547 mb (Stone, IAEA, INDC(NDS)-0833, 2021). A site's number counts its element's sites in the structure's order. None is given as a value, since a gradient at Au didn't settle.", "The gradient at Au didn't settle, since its Vzz of about +1.78 changes by 0.61 on a coarser mesh of k-points.", "Vzz at other sites: Ag +3.31, Zn1 +1.25, Zn2 −0.63.", "At another element's site that isn't called unsure, a coarser mesh of k-points may change the gradient by up to a quarter, or by 0.04 × 10²¹ V/m² where it is small."]}, "run_times": {"this_property": ["r²SCAN single point with electric field gradients (8 atoms, 3,200 k-points, 800 eV cutoff): 36 s on 16 vCPUs (AMD EPYC).", "r²SCAN single point with electric field gradients (8 atoms, 1,728 k-points, 800 eV cutoff): 51 s on 4 vCPUs (AMD EPYC).", "Together these used 13 vCPU-minutes."]}}